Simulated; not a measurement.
{"formula": "C11H11NO3S2", "space_group": "P-1", "property": "band gap", "method": {"name": "HSE06, without phonons or spin–orbit coupling, but for the values that name the coupling", "program": "dft", "known_error": ""}, "notes": ["HSE06's band edges were sought on its k-mesh, at points where the ground state's bands lie at or near their edges, and where its own levels pointed to a narrower gap. So a place that symmetry doesn't fix is usually taken from those bands, and is only rough.", "Coordinates of k are in the reciprocal axes of the conventional cell."], "caution": "The crystal's structure or ground state is in some doubt; see the notes after the results.", "structure": {"cell": {"a": 7.567, "b": 8.481, "c": 9.393, "alpha": 74.31, "beta": 84.95, "gamma": 77.49}, "sites": [["C", "2i", 0.0064, 0.0223, 0.2318], ["C", "2i", -0.0048, 0.5207, 0.1904], ["C", "2i", 0.022, 0.8624, 0.2039], ["C", "2i", 0.1623, 0.9102, 0.6902], ["C", "2i", 0.1462, 0.8183, 0.5905], ["C", "2i", 0.1797, 0.7804, 0.1492], ["C", "2i", 0.3333, 0.9317, 0.7169], ["C", "2i", 0.2981, 0.7481, 0.5191], ["C", "2i", 0.4679, 0.2869, 0.9597], ["C", "2i", 0.4879, 0.8556, 0.6517], ["C", "2i", 0.467, 0.765, 0.5533], ["H", "2i", 0.039, 0.4748, 0.6955], ["H", "2i", 0.0155, 0.3918, 0.1827], ["H", "2i", 0.1106, 0.3997, 0.8831], ["H", "2i", 0.0896, 0.2016, 0.7623], ["H", "2i", 0.0131, 0.8035, 0.5693], ["H", "2i", 0.3467, 1.0039, 0.7932], ["H", "2i", 0.3535, 0.2269, 1.0034], ["H", "2i", 0.2877, 0.6796, 0.4396], ["H", "2i", 0.3785, 0.1325, 0.3248], ["H", "2i", 0.4264, 0.3953, 0.8676], ["H", "2i", 0.5186, 0.3232, 1.0486], ["O", "2i", 0.1278, 0.1055, 0.1996], ["O", "2i", 0.2231, 0.3124, 0.4782], ["O", "2i", 0.3945, 0.3729, 0.6199], ["N", "2i", 0.3729, 0.3121, 0.5194], ["S", "2i", 0.2089, 0.5785, 0.1313], ["S", "2i", 0.3676, 0.873, 0.0998]], "relaxed_in": "r²SCAN+rVV10", "starting_structure": "a measured one from the Crystallography Open Database"}, "values": {"band_gap_eV": 2.57, "gap_type": "direct", "valence_top_at": "near k = (0.11, 0.44, 0.42)", "conduction_bottom_at": "near k = (0.11, 0.44, 0.42)", "least_direct_gap_eV": 2.57, "band_gap_with_spin_orbit_eV": 2.57}, "ground_state": {"method": "r²SCAN+rVV10", "program": "dft", "energy_above_hull_meV_per_atom": 328, "band_gap_eV": 1.84, "magnetic_order": "none"}, "notes_on_the_results": {"notes": ["The valence bands are as high at the zone-boundary point k = (0.5, 0.5, 0), to within 0.01 eV.", "Spin–orbit coupling doesn't change the gap in r²SCAN on this structure, and so is taken not to change HSE06's.", "The remaining notes are on the crystal's structure and ground state.", "The crystal's relaxation moved far from the starting structure.", "Its volume ends 5% smaller than in the measured structure from which it began. The calculation leaves out thermal and zero-point expansion."]}, "run_times": {"this_property": ["HSE06 single point with band energies (56 atoms, 18 k-points, bands at 10 k-points): 60 s on 32 vCPUs (Intel Xeon).", "r²SCAN single point, 2 runs (56 atoms): 5 s (18 k-points) and 11 s (75 k-points) on 16 vCPUs (AMD EPYC).", "r²SCAN single point with band energies, 3 runs (56 atoms, 18 k-points): from 7 s (bands at 15 k-points) to 33 s (bands at 54 k-points) on 16 vCPUs, summing to 55 s.", "r²SCAN+SOC single point with band energies (56 atoms, 18 k-points, with a search for the band edges over many further k-points): 19 s on 16 vCPUs (AMD EPYC).", "Together these used 56 vCPU-minutes.", "Of these, the runs added for a study of the band edges with spin–orbit coupling (methods run: r²SCAN, r²SCAN+SOC) used 24 vCPU-minutes.", "A calculation may also rest on runs that weren't added for it."]}}